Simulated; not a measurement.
{"formula": "SrCaAgZn", "space_group": "F-43m", "property": "plasma frequency and Fermi velocity", "method": {"name": "r²SCAN", "program": "The DFT code and BoltzTraP2 26.3.1", "known_error": "In our tests on 28 metals, its plasma frequencies missed the measured ones by 13% in the median and were mostly too high, most of all in the magnets Fe and FeSn, at 1.7 and 2.6 times the measured."}, "notes": ["BoltzTraP2 interpolated the bands from 165 irreducible k-points. The sums over the Fermi surface are at 300 K, without spin–orbit coupling. The plasma frequency is Drude's, unscreened. All electrons are taken to have one mean free path λ, which isn't calculated. Correlations that make electrons heavier are left out."], "values": {"plasma_frequency_eV": 5.32, "rms_fermi_velocity_1e5_m_per_s": 6.05, "resistivity_times_mean_free_path_1e-16_ohm_m2": 11.7}, "structure": {"cell": {"a": 7.575}, "sites": [["Sr", "4a", 0, 0, 0], ["Ca", "4b", 0.5, 0.5, 0.5], ["Ag", "4c", 0.25, 0.25, 0.25], ["Zn", "4d", 0.75, 0.75, 0.75]], "relaxed_in": "r²SCAN", "starting_structure": "a calculated one from the Alexandria database"}, "ground_state": {"method": "r²SCAN", "program": "dft", "energy_above_hull_meV_per_atom": 79, "magnetic_order": "none"}, "notes_on_the_results": {"notes": ["On their own k-mesh, these sums have 0.80 states per eV and atom at the Fermi level."]}, "run_times": {"this_property": ["r²SCAN single point with band energies, 5 runs (4 atoms, 432 k-points): from 8 s (bands at 35 k-points) to 42 s (bands at 320 k-points) on 4 vCPUs (Intel Xeon), summing to 2.0 min.", "BoltzTraP2, band interpolation and Boltzmann transport, 3 runs (4 atoms, 3 bands): from 9 s (35 irreducible k-points) to 11 s (72 irreducible k-points) on 4 vCPUs (Intel Xeon), summing to 29 s.", "Together these used 9.8 vCPU-minutes."]}}